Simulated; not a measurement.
{"formula": "ZnSnP2", "space_group": "I-42d", "property": "point defect", "of": {"defect": "Sn on Zn's site"}, "method": {"name": "DD-RSH-CAM supercell at one k-point, with the atoms held where r²SCAN left them after a search in PBEsol, and corrected for its size", "program": "VASP 6.6.1, with our DFT code for the band gap and the permittivities, and pydefect 0.10.1 for the correction", "known_error": "This sort of defect wasn't checked systematically, but donors' levels deeper than 0.1 eV were 0.4 eV from measured ones on average, and anion vacancies' 0.2 eV."}, "notes": ["Charges from +2 to −2 were calculated, in a supercell of 48 atoms whose images lie 10.6 Å apart. There, at one mean-value k-point, away from Γ, VASP relaxed 17 defect structures with PBEsol, and then, with r²SCAN, the best at each charge that the defect held. A relaxation stops, often at its first step in the second functional, once it is predicted to gain under 4 meV more in the first or 8 meV in the second, and that gain is counted. One that runs out of steps may have up to 50 meV left. The size correction (after Kumagai and Oba) uses a static permittivity of 12.7 to 13.0 by axis.", "VASP then ran DD-RSH-CAM on six of the defect's structures and on the perfect cell, with the atoms held. Those are the states that were stable in r²SCAN or might become so, and the hybrid hasn't tested any other charge. The valence-band top is the perfect cell's highest level, moved by r²SCAN's step from its k-point to the true top, and the gap of 1.8 eV is DD-RSH-CAM's by our DFT code. These values leave out spin–orbit coupling, which narrows the ground state's gap by 0.02 eV. DD-RSH-CAM's share of exact exchange falls from 100% at short range to 10% at long range, which is the inverse of the crystal's electronic permittivity, and is half way between at 0.4 Å.", "Only the nearest neighbours are listed, so longer bonds may be left out.", "The remaining notes are on the crystal's structure and ground state.", "The gap in r²SCAN is typically 20 to 30% too narrow, by our tests."], "caution": "Some of these results are doubtful; see the notes after them.", "structure": {"cell": {"a": 5.65, "c": 11.325}, "sites": [["Zn", "4a", 0, 0, 0], ["Sn", "4b", 0, 0, 0.5], ["P", "8d", 0.2283, 0.25, 0.125]], "relaxed_in": "r²SCAN", "starting_structure": "a calculated one from the Materials Project"}, "values": {"host_band_gap_eV": 1.75, "stable_charges": [2, 1, 0], "transition_levels": [{"charges": "+2/+1", "above_valence_band_eV": null, "below_conduction_band_eV": null}, {"charges": "+1/0", "above_valence_band_eV": null, "below_conduction_band_eV": null}]}, "ground_state": {"method": "r²SCAN", "program": "our DFT code", "energy_above_hull_meV_per_atom": 0, "magnetic_order": "none"}, "notes_on_the_results": {"notes": ["A carrier is widely spread in the hybrid. In so small a cell its exchange with itself and the size correction then make its level too deep, so that isn't settled.", "As the Fermi level rises through the gap, the defect's charge goes from +2 to +1, then 0. (+2/+1) isn't settled, and came out 1.40 eV above the valence-band top and 0.35 eV below the conduction-band bottom. (+1/0) isn't settled, and came out 1.63 eV above the valence-band top and 0.12 eV below the conduction-band bottom. No negative state was found to be stable in the gap (though the crossing (0/−1) lies only 0.08 eV inside the conduction band).", "Counting from the valence-band top, the study from r²SCAN's energies, in HSE06's gap of 1.7 eV, has (+2/+1) at 1.38 eV; (+1/0) at 1.44 eV. That puts (+2/+1) 0.29 eV and (+1/0) 0.23 eV below HSE06's conduction-band bottom.", "At a charge of +2, it has 4 P at 2.51 Å, where Zn had 4 P at 2.38 Å. At a charge of +1, with one unpaired electron and 32% of the atoms' spin on one Sn and one P, it has 4 P at 2.56 Å, where Zn had 4 P at 2.38 Å. At a charge of 0, it has 4 P at 2.62 to 3.20 Å, where Zn had 4 P at 2.38 Å, and lies 0.4 Å off the site, and one P atom has moved 1.2 Å away from the defect's site.", "At a charge of +1 a carrier has a wide orbital, which in so small a cell gains up to 0.17 eV too much by exchange with itself, so it may be bound that much less."]}, "run_times": {"this_property": ["Our DFT code, r²SCAN DFPT permittivity and Born charges with their ground state (8 atoms, 147 k-points, 8×8×8 k-mesh for the density and further k-points of its own for the field's response): 27 s on 16 vCPUs (AMD EPYC).", "Our DFT code, RPA@r²SCAN dielectric matrix at one q-point with its ground state (8 atoms, 4 k-points, 754 empty bands, 150 eV screening cutoff): 13 s on 16 vCPUs (AMD EPYC).", "Our DFT code, DD-RSH-CAM single point (8 atoms, 75 k-points): 29 s on 16 vCPUs (AMD EPYC).", "Our DFT code, DD-RSH-CAM's screened stand-in single point with band energies (8 atoms, 75 k-points, bands at 2 k-points): 41 s on 16 vCPUs (AMD EPYC).", "Our DFT code, r²SCAN single point (8 atoms, 75 k-points): 4 s on 4 vCPUs (AMD EPYC 9R45).", "Our DFT code, HSE06 single point with band energies (8 atoms, 75 k-points, bands at 2 k-points): 29 s on 16 vCPUs (AMD EPYC).", "Our DFT code, r²SCAN single point with band energies (8 atoms, 5×5×5 k-mesh, bands at 4 k-points): 10 s on 4 vCPUs (AMD EPYC).", "Our DFT code, r²SCAN DFPT Γ-point phonons, permittivity and Born charges with their ground state (8 atoms, 147 k-points, 8×8×8 k-mesh for the density and further k-points of its own for the field's response): 30 s on 16 vCPUs (AMD EPYC).", "pydefect, finite-size charge corrections, 25 runs: 2 to 4 s each on 4 vCPUs, summing to 65 s.", "Its runs, timed or not, include those on the perfect crystal, and the semilocal search for the defect's structures."]}}